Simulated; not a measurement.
{"formula": "MnIr2Al4", "space_group": "R-3m", "property": "magnetic ground state among collinear orders", "method": {"name": "r²SCAN", "program": "dft", "known_error": "On metals of V to Ni other than oxides and halides in our tests, it told rightly whether a magnet has a net moment or is an antiferromagnet in 82 of 96, made strong magnets' net moments 14% too large on average, and gave moments to 13 of 22 that have no magnetic order. Its competing phases and elements may have used any of our builds. Put on one zero, their energies agreed within 0.13 meV per atom in nine of ten, but about one magnetic run in fifty ended in another state."}, "notes": ["The moments are spins alone, and a site's is that within a sphere whose radius is about 0.4 of its atom's shortest bond.", "A label such as Al1 counts that element's sites, in the structure's order.", "The values with spin–orbit coupling rest on a further run, with no atom moved and the spins started along c. All the others leave it out.", "Moments that are too large can reverse the polarisation's sign, as they do in iron.", "In our tests r²SCAN made most magnetic metals' net moments too large, a few by over half. A weak moment can be several times too large, and even a large one may not be real."], "caution": "Some of these results are doubtful; see the notes after them.", "structure": {"cell": {"a": 4.229, "c": 20.215}, "sites": [["Mn", "3a", 0, 0, 0], ["Ir", "6c", 0, 0, 0.2563], ["Al", "6c", 0, 0, 0.1319], ["Al", "6c", 0, 0, 0.3889]], "relaxed_in": "r²SCAN", "starting_structure": "a calculated one from the Alexandria database"}, "values": {"magnetic_order": "ferromagnetic", "kind_of_order_is_decided_in_this_method": true, "net_moment_μB_per_formula_unit": 3.33, "magnetisation_T": 0.37, "site_moments_μB": {"Mn": 3.51, "Ir": 0.03, "Al1": -0.04, "Al2": -0.04}, "spin_polarisation_at_fermi_level_percent": -29, "with_spin_orbit": {"sizes_of_spin_moments_μB": {"Mn": 3.55}, "net_spin_moment_μB_per_formula_unit": 3.46}, "without_it_on_the_same_k_points": {"sizes_of_spin_moments_μB": {"Mn": 3.55}, "net_spin_moment_μB_per_formula_unit": 3.45}, "list_of_orders": [{"order": "parallel spins", "energy_meV_per_magnetic_atom": 0}, {"order": "spins opposed in none of the Mn–Mn pairs at 4.23 Å, all at 7.17 Å and none at 7.32 Å", "energy_meV_per_magnetic_atom": 12.5}, {"order": "spins opposed in 1/3 of the Mn–Mn pairs at 4.23 Å, 1/6 at 7.17 Å and 2/3 at 7.32 Å", "energy_meV_per_magnetic_atom": 70}, {"order": "spins opposed in 2/3 of the Mn–Mn pairs at 4.23 Å, 2/3 at 7.17 Å and 1/3 at 7.32 Å", "energy_meV_per_magnetic_atom": 114}]}, "ground_state": {"method": "r²SCAN", "program": "dft", "energy_above_hull_meV_per_atom": 0}, "notes_on_the_results": {"notes": ["By their coarse meshes of k-points, the list's energies can be several meV off.", "The polarisation is averaged over about 0.1 eV, and is negative since it favours the minority spin.", "This is the lowest state found from six collinear starts. The list's distances and energies, per Mn, are from rougher runs with fewer k-points, on the structure relaxed from parallel spins. With the two compared states relaxed and with the full k-points, the best other state lies 9.9 meV per Mn higher. The list leaves out further states, from +148 up."]}}